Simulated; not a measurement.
{"formula": "CrTaO4", "space_group": "I4_1md", "property": "phonon spectrum", "method": {"name": "harmonic phonons by finite displacements in r²SCAN+U", "program": "The DFT code for the forces and phonopy 4.13 for the interpolation, with our own scripts for the force constants and sums", "known_error": "In our tests of r²SCAN on magnetic insulators, mostly with a U, the highest optical frequency at Γ, without any longitudinal shift, was typically 1% from the measured one and at worst 35% (17 crystals), and the entropy, which lacks the spins' part, up to 22% too low (4)."}, "notes": ["The force constants are from frozen waves at 6 distinct wavevectors, on a superlattice that is at least 11 Å across.", "Its magnetic state has less symmetry than its space group, as has any distortion that comes with it, which can split modes, and where it makes two kinds of one named point, the softer is listed.", "The LO–TO splitting is from Born charges and ε∞ found by perturbation theory with PBEsol+U, on the crystal as relaxed in PBEsol+U, with a U of 2.8 eV on Cr, so the longitudinal modes and the highest frequency are less sure than the rest.", "The sums over the modes are given whether or not the crystal survives to each temperature, and leave out anharmonicity, thermal expansion and the spins' part.", "An instability between the calculated wavevectors could be missed, as could a weak one to a uniform strain.", "The Debye temperature is that of a Debye spectrum with the same mean frequency, and can lie far from the usual one, which rests on the sound waves.", "The dispersion's lines are in the reciprocal axes of the conventional cell, and run from Γ up to the wave that doubles the primitive cell. A point with * is interpolated, which is least sure for the lowest branches, and can make a real mode imaginary. At ζ = 0 the longitudinal modes have their shift for that direction. The moments make some equivalent directions unlike. Each line is only one of those, and its indices don't say which.", "Wavevectors q are in the reciprocal axes of the conventional cell.", "The values leave out spin–orbit coupling.", "The remaining notes are on the crystal's structure and ground state.", "In our tests on oxides, the gap in r²SCAN with a U missed measured ones by 0.5 eV on average, and was about as often too wide as too narrow.", "r²SCAN+U can choose the wrong magnetic order, or give one to a crystal that really has none."], "caution": "The crystal's structure or ground state is in some doubt; see the notes after the results.", "structure": {"cell": {"a": 6.583, "c": 6.034}, "sites": [["Cr", "4a", 0, 0, 0], ["Ta", "4a", 0, 0, 0.4897], ["O", "8b", 0, 0.1958, 0.7503], ["O", "8b", 0, 0.1982, 0.2559]], "relaxed_in": "r²SCAN+U (U = 1 eV on Cr)", "starting_structure": "a calculated one from the Materials Project"}, "values": {"has_imaginary_modes": false, "highest_frequency_cm-1": 858, "optical_frequencies_at_gamma_cm-1": [113, 113, 141, 146, 188, 188, 250, 250, 290, 300, 318, 322, 322, 339, 339, 353, 414, 425, 446, 447, 458, 479, 505, 505, 530, 531, 576, 629, 631, 658, 675, 783, 858], "frequencies_at_zone_boundary_cm-1": {"q = (1/2, 0, 1/2)": [63, 100, 133, 139, 168, 189, 202, 223, 241, 259, 262, 265, 288, 315, 322, 339, 341, 362, 371, 395, 427, 436, 458, 468, 504, 507, 517, 522, 554, 605, 646, 650, 695, 719, 816, 830], "q = (0, 0, 1)": [68, 68, 117, 117, 155, 155, 221, 221, 258, 259, 295, 296, 312, 313, 327, 327, 342, 343, 379, 379, 428, 433, 438, 439, 485, 485, 530, 531, 561, 562, 636, 638, 715, 717, 832, 832], "q = (1/2, 1/2, 0)": [93, 94, 128, 128, 154, 155, 187, 187, 250, 250, 273, 273, 309, 310, 325, 325, 369, 370, 401, 401, 421, 424, 456, 457, 477, 478, 547, 548, 602, 604, 625, 626, 718, 720, 830, 830]}, "dispersion_cm-1": {"(ζ, 0, 0)": {"ζ = 0": [0, 0, 0, 113, 126, 141, 146, 188, 219, 250, 274, 290, 300, 318, 322, 322, 339, 353, 385, 414, 425, 447, 458, 463, 479, 505, 507, 531, 576, 597, 629, 658, 675, 767, 783, 858], "ζ = 1/2*": [67, 75, 119, 132, 133, 157, 194, 206, 211, 261, 276, 301, 303, 305, 326, 331, 336, 369, 394, 407, 416, 431, 444, 449, 488, 494, 519, 526, 572, 604, 635, 649, 688, 745, 812, 851], "ζ = 1": [68, 68, 117, 117, 155, 155, 221, 221, 258, 259, 295, 296, 312, 313, 327, 327, 342, 343, 379, 379, 428, 433, 438, 439, 485, 485, 530, 531, 561, 562, 636, 638, 715, 717, 832, 832]}, "(ζ, ζ, 0)": {"ζ = 0": [0, 0, 0, 113, 125, 141, 146, 188, 219, 250, 274, 290, 300, 318, 322, 322, 339, 353, 386, 414, 425, 446, 458, 463, 479, 505, 507, 530, 576, 597, 630, 658, 675, 766, 783, 858], "ζ = 1/4*": [62, 89, 111, 121, 131, 139, 169, 188, 210, 259, 280, 297, 299, 303, 317, 333, 348, 369, 387, 411, 417, 432, 457, 462, 474, 494, 522, 547, 580, 607, 624, 648, 688, 757, 791, 856], "ζ = 1/2": [93, 94, 128, 128, 154, 155, 187, 187, 250, 250, 273, 273, 309, 310, 325, 325, 369, 370, 401, 401, 421, 424, 456, 457, 477, 478, 547, 548, 602, 604, 625, 626, 718, 720, 830, 830]}, "(0, 0, ζ)": {"ζ = 0": [0, 0, 0, 113, 113, 141, 146, 188, 188, 250, 250, 290, 300, 322, 322, 339, 339, 353, 357, 425, 446, 447, 458, 479, 505, 505, 530, 531, 576, 627, 631, 631, 675, 679, 802, 858], "ζ = 1/2*": [56, 56, 138, 138, 174, 186, 204, 215, 215, 274, 274, 293, 295, 295, 306, 314, 327, 375, 375, 400, 435, 435, 464, 471, 471, 517, 518, 519, 530, 607, 645, 647, 693, 700, 815, 841], "ζ = 1": [68, 68, 117, 117, 155, 155, 221, 221, 258, 259, 295, 296, 312, 313, 327, 327, 342, 343, 379, 379, 428, 433, 438, 439, 485, 485, 530, 531, 561, 562, 636, 638, 715, 717, 832, 832]}}, "density_of_states": {"bin_width_cm-1": 50, "percent_of_modes": [0, 5, 7, 6, 7, 10, 11, 8, 8, 9, 7, 4, 6, 3, 4, 0, 5, 0]}, "mean_frequency_cm-1": 397, "mean_frequency_by_element_cm-1": {"Cr": 310, "Ta": 171, "O": 475}, "debye_temperature_of_the_mean_frequency_K": 761, "widest_gap_cm-1": 17, "branch_groups": [{"branches": 32, "range_cm-1": [0, 658], "kinetic_energy_percent": {"O": 63, "Cr": 18, "Ta": 19}}, {"branches": 2, "range_cm-1": [675, 768], "kinetic_energy_percent": {"O": 95}}, {"branches": 2, "range_cm-1": [783, 858], "kinetic_energy_percent": {"O": 97}}], "zero_point_energy_meV_per_atom": 73.8, "vibrational_free_energy_meV_per_atom": {"50 K": 74, "100 K": 73, "200 K": 66, "298 K": 52, "600 K": -25, "1000 K": -181}, "vibrational_entropy_J_per_K_mol_atoms": {"50 K": 0.8, "100 K": 3.4, "200 K": 10.3, "298 K": 16.7, "600 K": 31.2, "1000 K": 43.3}, "isochoric_heat_capacity_J_per_K_mol_atoms": {"50 K": 2.0, "100 K": 6.2, "200 K": 13.8, "298 K": 18.2, "600 K": 22.8, "1000 K": 24.1}, "isochoric_specific_heat_at_298_K_J_per_g_K": 0.367, "mean_on_site_force_constant_N_per_m": {"Cr": 337, "Ta": 459, "O": 244}, "rms_displacement_along_one_axis_at_298_K_Å": {"Cr": 0.055, "Ta": 0.056, "O": 0.069}, "rms_displacement_along_one_axis_at_0_K_Å": {"Cr": 0.035, "Ta": 0.027, "O": 0.052}, "rms_displacement_by_axis_at_298_K_Å": {"Cr": {"c": 0.051, "perpendicular to c": 0.056}, "Ta": {"c": 0.051, "perpendicular to c": 0.058}, "O": {"c": 0.064, "perpendicular to c": 0.072}}}, "ground_state": {"method": "r²SCAN+U", "program": "dft", "energy_above_hull_meV_per_atom": 0, "magnetic_order": "antiferromagnetic"}, "notes_on_the_results": {"notes": ["The optical frequencies at Γ are without the shift of the longitudinal modes, which takes none above the highest.", "The zone's boundary is listed only where a wave doubles the cell. The softest mode there has 92% of its kinetic energy on Ta, and moves the atoms mostly perpendicular to c. Ta moves furthest.", "The forces are those of its calculated antiferromagnetic order at 0 K.", "The remaining notes are on the crystal's structure and ground state.", "Only estimates put some other structures of this formula higher, so one may still be lower. They rest partly on a stored DFT result in the DFT code's r²SCAN+U+rVV10, shifted by a fit to the scale of the DFT code's r²SCAN+U, and partly on a structure that a learned potential relaxed, and DFT didn't."]}, "run_times": {"this_property": ["r²SCAN+U single point, 183 runs (spin-polarised): from 11 s (24 atoms, 64 k-points) to 56 s (48 atoms, 32 k-points) on 16 vCPUs (AMD EPYC), summing to 95 min.", "PBEsol+U single point (24 atoms, 32 k-points, spin-polarised): 14 s on 4 vCPUs (AMD EPYC).", "PBEsol+U single point (24 atoms, 144 k-points, spin-polarised): 16 s on 16 vCPUs (AMD EPYC).", "PBEsol+U relaxation (24 atoms, 32 k-points, spin-polarised, 5 steps): 12 s on 16 vCPUs (AMD EPYC).", "PBEsol+U single point with band energies, 3 runs (24 atoms, 144 k-points, spin-polarised): from 26 s (bands at 17 k-points) to 42 s (bands at 88 k-points) on 16 vCPUs (AMD EPYC), summing to 94 s.", "PBEsol+U DFPT permittivity and Born charges with their ground state (24 atoms, 63 k-points, further k-points of its own for the field's response, spin-polarised): 64 s on 16 vCPUs (AMD EPYC).", "phonopy, phonon spectrum and thermal properties from given force constants (12 atoms): 7 s on 4 vCPUs (AMD EPYC).", "phonopy, phonon density of states from given force constants (12 atoms): 4 s on 4 vCPUs (AMD EPYC).", "phonopy, phonon dispersion from given force constants (12 atoms): 2 s on 4 vCPUs (AMD EPYC).", "Together these used 26 vCPU-hours."]}}